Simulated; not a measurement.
{"formula": "Sr5O4", "space_group": "I4/m", "property": "effective masses", "method": {"name": "r²SCAN without spin–orbit coupling or phonons, as the bare bands' conductivity masses, averaged over each edge's carriers at 300 K", "program": "The DFT code and BoltzTraP2 26.3.1", "known_error": "Our tests don't cover masses that fail their checks, or that are from a gap under 0.1 eV."}, "notes": ["Carrier masses, by BoltzTraP2 on the DFT code's bands in r²SCAN without spin–orbit coupling, whose gap is 0.09 eV. They are averaged over the carriers in all of a band edge's valleys at 300 K, with one relaxation time. Below, k is in the reciprocal axes of the conventional cell. The figures in these notes are only a guide, and aren't given as values."], "caution": "Some of these results are doubtful; see the notes after them.", "structure": {"cell": {"a": 8.327, "c": 5.234}, "sites": [["Sr", "2a", 0, 0, 0], ["Sr", "8h", 0.1888, 0.3902, 0], ["O", "8h", 0.1012, 0.6986, 0]], "relaxed_in": "r²SCAN", "starting_structure": "a calculated one from the Alexandria database"}, "values": {"electron_mass_mₑ": null, "hole_mass_mₑ": null}, "ground_state": {"method": "r²SCAN", "program": "dft", "energy_above_hull_meV_per_atom": 94, "magnetic_order": "none"}, "notes_on_the_results": {"notes": ["Electrons, whose edge lies at the zone-boundary point k = (1, 0, 0): 0.67 mₑ in the ab plane and 0.78 along c, with a harmonic mean of 0.70. Their density-of-states mass, with all bands and valleys, is 1.51 mₑ. At the edge's own wavevector, the next band lies 0.61 eV higher. Among the states within 0.1 eV of the edge, that vertical distance falls to about 0.43 eV.", "Holes, whose edge lies at the zone-boundary point k = (0.5, 0.5, 0.5): 1.73 mₑ in the ab plane and 0.31 along c, with a harmonic mean of 0.69. Their density-of-states mass, with all bands and valleys, is 1.42 mₑ. At the edge's own wavevector, the next band lies 4.28 eV lower. Among the states within 0.1 eV of the edge, that vertical distance falls to about 4.16 eV.", "With a gap under 0.1 eV the masses are unsure, since a slight error in the levels could close it, or change a light mass greatly.", "The remaining notes are on the crystal's structure and ground state.", "In r²SCAN, a gap as narrow as this crystal's is often half the real one, or less."]}, "run_times": {"this_property": ["r²SCAN single point with band energies (9 atoms, 256 k-points, bands at 50 k-points): 15 s on 4 vCPUs (AMD EPYC).", "r²SCAN single point with band energies, 5 runs (9 atoms, 256 k-points): from 8 s (bands at 264 k-points) to 14 s (bands at 260 k-points) on 16 vCPUs (AMD EPYC), summing to 55 s.", "BoltzTraP2, band interpolation and Boltzmann transport (9 atoms, 3 bands, 818 irreducible k-points): 27 s on 4 vCPUs (Intel Xeon).", "Together these used 17 vCPU-minutes."]}}